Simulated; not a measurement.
{"formula": "Ba3(CN2)2", "space_group": "Immm", "property": "orbital make-up of the electronic states", "method": {"name": "r²SCAN, with Löwdin's projections of the states", "program": "our DFT code", "known_error": "In our tests on 61 crystals, our DFT code and VASP agreed within 0.05 eV on a centre and 1 point on a share nine times in ten, but another choice of orbitals often changes a share by 10 to 60% of itself, and typically moves a centre by 0.1 eV, or by 0.3 for an early metal's d and 0.7 for a metal's p."}, "notes": ["Our DFT code projects the states on free atoms' orbitals, made orthogonal by Löwdin's method, and our own script averages over energy, so counts and shares are approximate.", "A shell's centre is the mean energy of the middle 80% of its filled states, over all its element's atoms, and its marks are the means around their 10% and 90% points. Its count includes its share of the bonds, so a formally empty shell has one too.", "What a shell has below the lowest energy that is counted, as in the 2s bands of N, O and F, is left out, so its count can be short.", "Energies are from the Fermi level, and states are counted down to −12 eV, or −17 for Ba 5p. A shell may have gaps between its marks, so its centre is a mean and needn't be a level. Weight in a distant band can pull a mark far out, and the centre too.", "Densities of states are of both spins, and are converged to about 5%, except beside narrow peaks and in dips. Those at the Fermi level are averaged over about 0.1 eV, so beside a steep edge they take in its tail.", "The rest of the states lies in shells that aren't named, such as most elements' outer s, or in no orbital, as between the atoms. Most metals' empty p shells aren't projected on, so their neighbours' counts and shares take in part of that weight.", "The empty d shell of Ba is projected on for the shares, and not for the counts.", "The d shell of Ba is wide enough to take in part of the neighbours' states, so its weight at the Fermi level can be too high.", "These states are calculated without spin–orbit coupling, which would split Ba 5p."], "caution": "The crystal's structure or ground state is in some doubt; see the notes after the results.", "values": {"filled_shells": {"Ba 5p": {"electrons_per_atom": 5.9, "centre_eV": -14.72, "lower_mark_eV": -15.1, "upper_mark_eV": -13.7}, "C 2p": {"electrons_per_atom": 2.0, "centre_eV": -7.86, "lower_mark_eV": -8.4, "upper_mark_eV": -5.9}, "N 2p": {"electrons_per_atom": 4.0, "centre_eV": -6.13, "lower_mark_eV": -8.7, "upper_mark_eV": -3.9}}, "states_at_the_fermi_level_per_eV_per_atom": 0.12, "mean_states_per_eV_per_atom_in_ranges_from_the_fermi_level": {"−1.5 to 0 eV": 0.15, "−0.3 to 0 eV": 0.19, "0 to 0.3 eV": 0.16, "0 to 1.5 eV": 0.36}, "shares_at_the_fermi_level_percent": {"Ba 5d": 59, "N 2p": 9, "C 2p": 8, "the rest": 24}, "states_at_the_fermi_level_per_eV_per_atom_of_its_element": {"Ba 5d": 0.21, "C 2p": 0.044, "N 2p": 0.023}}, "structure": {"cell": {"a": 4.163, "b": 7.116, "c": 11.616}, "sites": [["Ba", "2a", 0, 0, 0], ["Ba", "4j", 0.5, 0, 0.3018], ["C", "4h", 0, 0.2282, 0.5], ["N", "8l", 0, 0.2455, 0.3932]], "relaxed_in": "r²SCAN", "starting_structure": "a calculated one from the Alexandria database"}, "ground_state": {"method": "r²SCAN", "program": "our DFT code", "energy_above_hull_meV_per_atom": 37, "magnetic_order": "none"}, "notes_on_the_results": {"notes": ["Within 1.5 eV of the Fermi level the density of states, per eV and atom and averaged over about 0.1 eV, is highest (0.66) at +1.35 eV. Unaveraged, it is under 0.002, as in a gap or a very light band, from about −3.47 to −0.97 eV.", "The remaining notes are on the crystal's structure and ground state.", "The ground state's bands, in r²SCAN, touch or overlap only slightly, and that functional can close a real gap."]}, "run_times": {"this_property": ["Our DFT code, r²SCAN single point with density of states, 2 runs (9 atoms, 9×9×9 k-mesh, 17×17×17 k-mesh for the density of states): 36 to 37 s each on 16 vCPUs (AMD EPYC).", "Of these, the runs added for the analysis of the shells (methods run: r²SCAN) used 9.9 vCPU-minutes.", "Of these, the runs added for the analysis of the Fermi level (methods run: r²SCAN) used 9.6 vCPU-minutes.", "A calculation may also rest on runs that weren't added for it."]}}